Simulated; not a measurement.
{"formula": "Hf3O3N2", "space_group": "Cm", "property": "point defect", "of": {"defect": "O on N's site", "site": ["N", "2a", 0.1591, 0, 0.5114]}, "method": {"name": "HSE06 supercell at one k-point, with the atoms held where r²SCAN left them after a search in PBEsol, and corrected for its size", "program": "VASP 6.6.1, with our DFT code for the band gap and the permittivities, and pydefect 0.10.1 for the correction", "known_error": "This sort of defect wasn't checked systematically, but donors' levels deeper than 0.1 eV were 0.3 eV from measured ones on average, and anion vacancies' 0.5 eV."}, "notes": ["Only the nearest neighbours are listed, so longer bonds may be left out.", "The remaining notes are on the crystal's structure and ground state.", "The gap in r²SCAN is typically 20 to 30% too narrow, by our tests."], "caution": "Some of these results are doubtful; see the notes after them.", "structure": {"cell": {"a": 10.465, "b": 4.037, "c": 10.541, "beta": 90.37}, "sites": [["Hf", "2a", 0, 0, 0], ["Hf", "2a", 0.0023, 0, 0.378], ["Hf", "2a", 0.0527, 0, 0.6809], ["Hf", "2a", 0.6686, 0, 0.1891], ["Hf", "2a", 0.7135, 0, 0.5004], ["Hf", "2a", 0.7164, 0, 0.8716], ["O", "2a", 0.1076, 0, 0.1846], ["O", "2a", 0.1689, 0, 0.866], ["O", "2a", 0.8147, 0, 0.3211], ["O", "2a", 0.8191, 0, 0.0563], ["O", "2a", 0.9043, 0, 0.5531], ["O", "2a", 0.9083, 0, 0.8248], ["N", "2a", 0.1591, 0, 0.5114], ["N", "2a", 0.5565, 0, 0.3553], ["N", "2a", 0.5621, 0, 0.0102], ["N", "2a", 0.6225, 0, 0.6931]], "relaxed_in": "r²SCAN", "starting_structure": "a calculated one from the Alexandria database"}, "values": {"host_band_gap_eV": 4.43, "stable_charges": [1, 0], "further_charges_may_be_stable": true, "transition_levels": [{"charges": "+1/0", "above_valence_band_eV": 4.38, "below_conduction_band_eV": 0.05, "kind": "shallow donor"}]}, "ground_state": {"method": "r²SCAN", "program": "our DFT code", "energy_above_hull_meV_per_atom": 20, "magnetic_order": "none"}, "notes_on_the_results": {"notes": ["Charges from +1 to −1 were calculated, in a supercell of 80 atoms whose images lie 10.5 Å apart. There, at one mean-value k-point, away from Γ, VASP relaxed ten defect structures with PBEsol, and then, with r²SCAN, the best at each charge that the defect held. A relaxation stops, often at its first step in the second functional, once it is predicted to gain under 4 meV more in the first or 8 meV in the second, and that gain is counted. One that runs out of steps may have up to 50 meV left. The size correction (after Kumagai and Oba) uses a static permittivity of 12 to 22 by axis. Of three sites it is on the one that is lowest at a charge of +1, by 0.20 and 0.20 eV in PBEsol. Its other charges were started only there, and on another site its levels may differ. Of the four sites that N has, only three were calculated.", "VASP then ran HSE06 on two of the defect's structures and on the perfect cell, with the atoms held. Those are the states that were stable in r²SCAN or might become so, and the hybrid hasn't tested any other charge. The valence-band top is the perfect cell's highest level, moved by r²SCAN's step from its k-point to the true top, and the gap of 4.4 eV is HSE06's by our DFT code. These values leave out spin–orbit coupling, which narrows the ground state's gap by 0.03 eV.", "As the Fermi level rises through the gap, the defect's charge goes from +1 to 0. (+1/0) is shallow: no deeper state of its electron was found, and a hydrogen-like model with a calculated band mass of 0.98 free-electron masses binds it by roughly 0.05 eV. No negative state was found to be stable in the gap (but no starting structure put a second electron into the first one's distortion).", "Counting from the valence-band top, the study from r²SCAN's energies, in the same gap, has (+1/0) at 4.22 eV. That study's energy at a charge of 0 isn't plain r²SCAN's, whose self-interaction tends to spread a carrier. The trapped electron's energy is taken from its orbital, as calculated in the same structure without that carrier. Not all of that study's levels are settled.", "At a charge of +1, it has 4 Hf at 2.15 to 2.21 Å, where N had 4 Hf at 2.10 to 2.15 Å.", "At a charge of −1 the extra electrons spread widely from each of the search's usual starting structures that settled in PBEsol, whose conduction band lies too low. A DX centre isn't ruled out.", "A shallow level's depth isn't the hybrid's own, since the model takes its mass and permittivity from the study in r²SCAN. HSE06 often makes so wide a gap too narrow, by a few tenths of an eV or, in the widest, by over 2 eV, so levels may lie further from one edge or both than is given, and one just inside the true gap may be missed.", "The remaining notes are on the crystal's structure and ground state.", "The crystal lies 20 meV per atom above another structure of this formula, one from our own calculations in space group Cmc2_1."]}, "run_times": {"this_property": ["Our DFT code, r²SCAN single point (16 atoms, 48 k-points): 20 s on 4 vCPUs (AMD EPYC).", "Our DFT code, HSE06 single point with band energies (16 atoms, 24 k-points, bands at 3 k-points): 87 s on 16 vCPUs (AMD EPYC).", "Our DFT code, r²SCAN single point with band energies (16 atoms, 98 k-points, bands at 4 k-points): 25 s on 4 vCPUs (AMD EPYC).", "Our DFT code, r²SCAN DFPT Γ-point phonons, permittivity and Born charges with their ground state (16 atoms, 48 k-points, further k-points of its own for the field's response): 89 s on 16 vCPUs (AMD EPYC).", "pydefect, finite-size charge corrections, 14 runs: 2 to 3 s each on 4 vCPUs, summing to 32 s.", "Its runs, timed or not, include those on the perfect crystal, and the semilocal search for the defect's structures."]}}